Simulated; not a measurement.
{"material": "amorphous SiO₂/largely crystalline HfO₂ with an oxide layer of 75% Li and 25% W", "family": "dipole layers between amorphous silica and largely crystalline hafnia", "design": {"dopant": "Li", "codopant": "W", "share": 25}, "added_cations_1e14_per_cm2": {"Li": 5.44, "W": 1.81}, "method": "Learned potentials made this structure. NEP89 quenched the two films, and PET-MAD relaxed them, and then, with every mass set to 25 u, melted the middle of the stack at 5000 K, held it at 3200 K for 4.5 ps, cooled it to 1400 K in 9 ps and then to 100 K, and relaxed it. r²SCAN at 500 eV (PAW, Γ point, dipole correction) then relaxed it for up to 12 steps, towards 0.12 eV/Å. Atoms tagged 0 stayed where the potentials put them, and those tagged 2 moved as one body. The undoped stacks' and crystalline oxides' values were calculated beforehand in the DFT code, with the same PAW files. A threshold shift is the vacuum step of a blank, which is the same stack with a layer of HfO₂, less this stack's.", "check_against_measurements": "This method missed its check: for six elements, differences between mean shifts were 0.32 V off, where 0.25 was allowed and predicting no change gives 0.44. That supports a large change's direction, and not its size. The other quantities are unchecked. No measured shift was compared for Li. No measured shift was compared for W.", "limits": "There is no silicon channel, gate metal or fixed charge, and the layer was put at the interface by hand. The potentials have no explicit long-range electrostatics. PET-MAD's energies favour large dipoles more than r²SCAN's do, so it probably exaggerates differences between layers. The slab's free faces can set its gap. The melt's height is fixed by an assumed volume for each oxide, which the added thickness mostly repeats.", "note": "This is one small glass. Its step scatters from glass to glass by 0.6 to 1.2 V, depending on the layer, so only the mean of many is a prediction. A state's shares are as the DFT code divides it among the atoms, and another division would give other shares.", "zero_of_the_shifts": "The blank only adds HfO₂ to HfO₂, which should shift nothing, yet its vacuum step lies 0.26 ± 0.05 V from that of the stack with no layer, for an unknown cause. So the zero of these shifts is unsure by about that much, and those from the blank were mostly more negative than the measured ones.", "threshold_shift_of_all_cells_V": {"mean": -0.741, "standard_error": 0.079, "cells": 127, "mean_from_the_stack_with_no_layer": -0.474}, "r2SCAN": {"vacuum_step_hafnia_less_silica_eV": -0.788, "slab_gap_eV": 3.67, "highest_filled_state_shares": {"O": 0.95, "Si": 0.0, "Hf": 0.05, "Li": 0.0, "W": 0.0}, "lowest_empty_state_shares": {"O": 0.39, "Si": 0.03, "Hf": 0.0, "Li": 0.02, "W": 0.56}, "threshold_shift_V": 0.054, "largest_force_left_eV_per_angstrom": 0.071, "dopants": {"Li": {"effective_coordination_number": 3.01, "oxygen_bond_angstrom": 1.903, "share_of_its_oxygens_on_Si": 0.5, "share_of_its_oxygens_on_Hf": 0.61}, "W": {"effective_coordination_number": 4.11, "oxygen_bond_angstrom": 1.799, "share_of_its_oxygens_on_Si": 0.33, "share_of_its_oxygens_on_Hf": 0.22}}, "Si_O_Si_bridges": 41, "oxygens_on_one_Si": 14, "O_O_bonds": 0}, "structure_from_the_learned_potentials": {"cell_angstrom": [10.5, 10.5, 28.0], "elements": "O O Si O O O O O O O Si O O O Si Si O O Si Si O O Si Si O O Si O Si Si O Si Si Si Si Si O Si Si O Si O Si O O O O O Si O O O O O O Si O O O O O O O Si O O Si O O O O O O Hf Hf Hf O O O Hf O O O O O Hf O O O Hf Hf Hf O O O Hf O O O O O Hf O O O O O O O Hf O O O O Hf O Hf O O Hf Hf O O O Hf O O O O O Hf O Hf Hf Hf Hf O Hf O O O Hf O Hf O O Li O O Li O Li W O Li O Li O Li O W", "tags": "10100010110100101111011010000011100011111111101011110000100000100001011122112221211122111112122221211212212122121111121221112222222111121112222111111111111111111", "positions_angstrom": [[8.398, 8.93, 9.864], [10.096, 2.97, 5.971], [1.004, 9.578, 11.183], [10.276, 7.886, 8.094], [8.275, 9.634, 7.451], [0.673, 5.413, 7.213], [8.626, 5.545, 9.921], [6.567, 9.819, 5.306], [0.661, 5.91, 9.531], [0.54, 0.326, 12.153], [7.968, 6.648, 6.32], [3.541, 2.317, 13.829], [10.433, 0.871, 7.516], [6.603, 4.826, 8.312], [6.258, 6.957, 11.962], [10.237, 1.318, 5.961], [4.825, 7.043, 15.637], [8.518, 10.144, 12.244], [5.952, 6.021, 14.998], [2.81, 4.99, 11.324], [8.426, 7.992, 5.464], [3.824, 1.975, 11.103], [5.671, 4.143, 18.289], [3.906, 7.888, 7.87], [3.082, 6.486, 10.797], [9.047, 0.356, 5.337], [1.273, 0.52, 8.347], [5.052, 3.951, 6.491], [8.095, 9.594, 5.838], [8.754, 8.41, 8.403], [5.781, 4.421, 15.118], [3.658, 7.992, 10.863], [3.223, 2.558, 9.698], [2.573, 0.771, 5.807], [4.541, 2.48, 6.942], [5.128, 10.182, 5.971], [2.501, 9.001, 11.445], [9.618, 0.628, 12.952], [8.746, 8.744, 11.434], [7.729, 7.667, 12.032], [7.12, 4.835, 9.867], [5.066, 8.034, 11.657], [4.318, 2.747, 12.476], [2.729, 4.076, 9.968], [7.265, 3.352, 10.406], [2.347, 10.496, 7.242], [6.025, 6.353, 13.415], [4.578, 6.407, 7.721], [10.001, 4.75, 9.673], [4.016, 4.343, 12.19], [6.224, 5.85, 10.782], [10.212, 3.595, 10.781], [7.896, 7.128, 7.889], [5.435, 1.147, 6.653], [3.135, 2.264, 6.145], [9.962, 4.317, 6.933], [7.409, 6.336, 15.68], [4.354, 2.448, 8.548], [2.32, 7.533, 7.632], [6.473, 6.124, 5.963], [8.878, 5.3, 6.21], [1.109, 0.936, 5.126], [4.007, 8.493, 9.355], [0.96, 6.769, 8.107], [9.624, 3.639, 8.38], [4.681, 8.892, 6.857], [5.628, 5.337, 7.114], [1.907, 1.793, 9.124], [3.78, 10.468, 5.047], [10.353, 8.437, 11.46], [5.799, 2.492, 13.072], [0.92, 10.012, 9.589], [5.843, 5.662, 20.942], [7.098, 2.16, 22.523], [7.622, 2.241, 18.76], [3.164, 0.265, 17.834], [8.566, 5.664, 21.129], [5.844, 2.161, 20.941], [5.806, 0.411, 22.898], [3.773, 7.136, 17.57], [5.804, 7.417, 22.898], [3.497, 3.4, 16.159], [9.723, 3.764, 19.326], [9.182, 2.165, 12.58], [0.551, 3.913, 22.89], [9.683, 7.412, 21.416], [1.061, 0.47, 17.351], [1.427, 9.183, 14.216], [4.708, 9.087, 17.26], [0.436, 2.085, 18.577], [8.377, 0.29, 16.256], [7.1, 9.159, 22.523], [9.89, 0.443, 19.357], [3.319, 2.163, 21.138], [5.847, 9.157, 20.94], [9.681, 3.912, 21.415], [0.552, 0.412, 22.891], [4.62, 7.61, 19.322], [8.568, 9.161, 21.13], [2.478, 2.061, 18.633], [4.244, 9.2, 14.084], [4.43, 7.415, 21.428], [4.85, 5.342, 17.577], [8.248, 7.41, 22.946], [2.993, 3.912, 22.95], [7.283, 9.049, 15.971], [5.805, 3.915, 22.899], [2.339, 7.564, 16.151], [8.246, 3.912, 22.942], [1.843, 9.161, 22.523], [0.945, 3.797, 17.544], [0.551, 7.412, 22.891], [2.236, 5.867, 18.284], [9.38, 4.835, 13.536], [5.132, 2.554, 15.181], [4.15, 0.77, 16.134], [2.948, 3.936, 17.885], [0.594, 5.656, 20.934], [6.648, 0.97, 15.335], [1.844, 5.66, 22.522], [7.1, 5.662, 22.523], [7.245, 7.659, 18.575], [4.528, 0.234, 19.306], [7.184, 0.301, 18.254], [9.682, 0.413, 21.417], [3.316, 9.165, 21.138], [2.992, 0.413, 22.953], [3.317, 5.664, 21.136], [0.591, 2.16, 20.936], [8.248, 0.411, 22.945], [4.432, 0.413, 21.429], [10.058, 7.424, 19.17], [8.368, 7.521, 17.004], [0.372, 9.258, 18.679], [5.951, 9.22, 18.918], [4.433, 3.915, 21.426], [7.119, 4.283, 18.973], [5.437, 9.791, 15.513], [2.663, 6.756, 13.408], [0.593, 9.158, 20.936], [8.564, 2.162, 21.129], [1.845, 2.162, 22.522], [2.991, 7.412, 22.951], [0.219, 5.488, 18.588], [2.3, 8.969, 18.372], [8.998, 1.986, 17.352], [7.321, 2.729, 12.124], [4.456, 3.732, 19.311], [0.724, 2.838, 14.034], [8.736, 2.437, 9.763], [9.655, 5.958, 17.002], [7.154, 6.029, 19.644], [10.445, 3.72, 12.743], [9.566, 0.426, 14.58], [8.884, 5.126, 15.398], [6.043, 2.77, 17.44], [0.808, 0.032, 15.366], [9.575, 9.2, 17.043], [2.329, 3.279, 14.751], [1.43, 4.749, 12.208], [2.776, 8.098, 14.473]]}, "structure_after_r2SCAN": {"cell_angstrom": [10.5, 10.5, 28.0], "elements": "O O Si O O O O O O O Si O O O Si Si O O Si Si O O Si Si O O Si O Si Si O Si Si Si Si Si O Si Si O Si O Si O O O O O Si O O O O O O Si O O O O O O O Si O O Si O O O O O O Hf Hf Hf O O O Hf O O O O O Hf O O O Hf Hf Hf O O O Hf O O O O O Hf O O O O O O O Hf O O O O Hf O Hf O O Hf Hf O O O Hf O O O O O Hf O Hf Hf Hf Hf O Hf O O O Hf O Hf O O Li O O Li O Li W O Li O Li O Li O W", "tags": "10100010110100101111011010000011100011111111101011110000100000100001011122112221211122111112122221211212212122121111121221112222222111121112222111111111111111111", "positions_angstrom": [[8.438, 8.95, 9.865], [10.096, 2.97, 5.971], [1.073, 9.555, 11.157], [10.276, 7.886, 8.094], [8.275, 9.634, 7.451], [0.673, 5.413, 7.213], [8.664, 5.559, 9.891], [6.567, 9.819, 5.306], [0.694, 5.918, 9.53], [0.648, 0.323, 12.11], [7.968, 6.648, 6.32], [3.673, 2.28, 13.818], [10.433, 0.871, 7.516], [6.603, 4.826, 8.312], [6.336, 6.957, 11.935], [10.237, 1.318, 5.961], [5.038, 7.03, 15.599], [8.625, 10.145, 12.248], [6.159, 6.004, 14.96], [2.896, 4.978, 11.314], [8.426, 7.992, 5.464], [3.852, 1.952, 11.088], [5.976, 4.146, 18.195], [3.906, 7.888, 7.87], [3.167, 6.466, 10.77], [9.047, 0.356, 5.337], [1.273, 0.52, 8.347], [5.052, 3.951, 6.491], [8.095, 9.594, 5.838], [8.754, 8.41, 8.403], [6.038, 4.395, 15.068], [3.73, 7.976, 10.848], [3.229, 2.543, 9.697], [2.573, 0.771, 5.807], [4.541, 2.48, 6.942], [5.128, 10.182, 5.971], [2.564, 8.97, 11.427], [9.743, 0.63, 12.924], [8.818, 8.75, 11.424], [7.798, 7.68, 12.022], [7.163, 4.842, 9.845], [5.135, 8.027, 11.644], [4.399, 2.716, 12.445], [2.765, 4.066, 9.964], [7.324, 3.364, 10.391], [2.347, 10.496, 7.242], [6.145, 6.316, 13.373], [4.578, 6.407, 7.721], [10.035, 4.756, 9.664], [4.107, 4.311, 12.156], [6.275, 5.871, 10.744], [10.271, 3.612, 10.774], [7.896, 7.128, 7.889], [5.435, 1.147, 6.653], [3.135, 2.264, 6.145], [9.962, 4.317, 6.933], [7.621, 6.352, 15.615], [4.354, 2.448, 8.548], [2.32, 7.533, 7.632], [6.473, 6.124, 5.963], [8.878, 5.3, 6.21], [1.109, 0.936, 5.126], [4.049, 8.494, 9.345], [0.96, 6.769, 8.107], [9.624, 3.639, 8.38], [4.681, 8.892, 6.857], [5.628, 5.337, 7.114], [1.902, 1.794, 9.129], [3.78, 10.468, 5.047], [10.418, 8.422, 11.442], [5.905, 2.466, 12.998], [0.966, 9.982, 9.568], [6.192, 5.647, 20.855], [7.447, 2.145, 22.437], [7.933, 2.266, 18.719], [3.473, 0.252, 17.774], [8.915, 5.649, 21.042], [6.193, 2.146, 20.855], [6.155, 0.396, 22.812], [4.026, 7.153, 17.514], [6.153, 7.402, 22.811], [3.764, 3.404, 16.106], [10.027, 3.737, 19.237], [9.292, 2.16, 12.556], [0.9, 3.898, 22.803], [10.031, 7.398, 21.33], [1.379, 0.446, 17.263], [1.539, 9.098, 14.12], [4.982, 9.102, 17.19], [0.749, 2.068, 18.478], [8.592, 0.295, 16.227], [7.449, 9.144, 22.437], [10.225, 0.423, 19.272], [3.667, 2.148, 21.051], [6.196, 9.143, 20.853], [10.03, 3.898, 21.329], [0.901, 0.397, 22.804], [4.947, 7.6, 19.231], [8.917, 9.147, 21.043], [2.78, 2.052, 18.559], [4.388, 9.186, 14.055], [4.779, 7.4, 21.341], [5.127, 5.342, 17.516], [8.597, 7.396, 22.86], [3.342, 3.898, 22.863], [7.501, 9.05, 15.958], [6.154, 3.9, 22.812], [2.55, 7.609, 16.12], [8.594, 3.898, 22.855], [2.192, 9.146, 22.436], [1.248, 3.784, 17.454], [0.9, 7.398, 22.804], [2.513, 5.863, 18.196], [9.504, 4.84, 13.524], [5.355, 2.536, 15.098], [4.415, 0.763, 16.062], [3.251, 3.934, 17.832], [0.943, 5.642, 20.847], [6.883, 0.951, 15.252], [2.193, 5.645, 22.435], [7.449, 5.648, 22.436], [7.581, 7.664, 18.511], [4.848, 0.224, 19.23], [7.48, 0.323, 18.209], [10.03, 0.398, 21.331], [3.665, 9.15, 21.051], [3.341, 0.398, 22.866], [3.666, 5.649, 21.049], [0.94, 2.146, 20.849], [8.596, 0.396, 22.858], [4.781, 0.398, 21.342], [10.382, 7.408, 19.081], [8.645, 7.527, 16.911], [0.678, 9.24, 18.587], [6.256, 9.208, 18.828], [4.782, 3.9, 21.34], [7.433, 4.306, 18.863], [5.667, 9.774, 15.42], [2.861, 6.692, 13.398], [0.942, 9.143, 20.849], [8.913, 2.147, 21.042], [2.194, 2.147, 22.435], [3.339, 7.398, 22.864], [0.501, 5.468, 18.482], [2.618, 8.955, 18.332], [9.281, 1.977, 17.288], [7.432, 2.728, 12.091], [4.784, 3.712, 19.234], [0.85, 2.822, 14.002], [8.794, 2.445, 9.776], [9.911, 5.937, 16.916], [7.5, 6.028, 19.568], [10.556, 3.717, 12.73], [9.763, 0.421, 14.541], [9.051, 5.102, 15.383], [6.349, 2.765, 17.364], [0.995, -0.048, 15.324], [9.847, 9.207, 16.958], [2.457, 3.163, 14.814], [1.52, 4.762, 12.197], [2.93, 8.078, 14.415]]}, "run_times": ["melt and quench of 2 cells with the learned potential PET-MAD, 64 runs (161 atoms): 2,930 to 5,419 s each on 4 vCPUs (AMD EPYC, Intel Xeon).", "r²SCAN relaxation, 127 runs (161 atoms): 95 to 744 s each on 16 vCPUs (AMD EPYC, Intel Xeon).", "HSE06 single point, 4 runs (161 atoms): 447 to 603 s each on 16 vCPUs (AMD EPYC, Intel Xeon)."]}